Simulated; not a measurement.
{"formula": "BiHg4Se2Cl5", "space_group": "P2_1/c", "property": "orbital make-up of the electronic states", "method": {"name": "r²SCAN+rVV10, with Löwdin's projections of the states", "program": "our DFT code", "known_error": "In our tests on 61 crystals, our DFT code and VASP agreed within 0.05 eV on a centre and 1 point on a share nine times in ten, but another choice of orbitals often changes a share by 10 to 60% of itself, and typically moves a centre by 0.1 eV, or by 0.3 for an early metal's d and 0.7 for a metal's p."}, "notes": ["Our DFT code projects the states on free atoms' orbitals, made orthogonal by Löwdin's method, and our own script averages over energy, so counts and shares are approximate.", "A shell's centre is the mean energy of the middle 80% of its filled states, over all its element's atoms, and its marks are the means around their 10% and 90% points. Its count includes its share of the bonds, so a formally empty shell has one too.", "Energies are from the valence-band top, and states are counted down to −17 eV. A shell may have gaps between its marks, so its centre is a mean and needn't be a level. Weight in a distant band can pull a mark far out, and the centre too.", "The shares of the highest filled and the lowest empty state are means over any states that are degenerate with them. Those within 0.3 eV can differ, since a flatter band nearby can outweigh that state.", "These states are calculated without spin–orbit coupling, which would split Bi 6p, Hg 5d and Se 4p.", "The remaining notes are on the crystal's structure and ground state.", "Without spin–orbit coupling, the gap in r²SCAN+rVV10 of a compound of Pb, Bi or Po can be far wider than the real one, as it is in PbTe and Bi₂Te₃.", "With spin–orbit coupling a gap in r²SCAN+rVV10 is usually too narrow, so it needn't be nearer the real one than the gap without."], "caution": "Some of these results are doubtful; see the notes after them.", "structure": {"cell": {"a": 9.501, "b": 10.286, "c": 16.526, "beta": 121.13}, "sites": [["Bi", "4e", 0.0163, -0.0001, 0.2621], ["Hg", "4e", 0.1414, 0.2493, 0.5471], ["Hg", "4e", 0.1753, 0.7508, 0.0517], ["Hg", "4e", 0.4742, 0.2378, 0.4866], ["Hg", "4e", 0.4908, 0.0083, 0.1475], ["Se", "4e", 0.458, 0.2514, 0.132], ["Se", "4e", 0.4924, 0.7364, 0.6525], ["Cl", "4e", 0.073, 0.2495, 0.3075], ["Cl", "4e", 0.1933, 0.5021, 0.1689], ["Cl", "4e", 0.2088, 0.006, 0.1893], ["Cl", "4e", 0.2431, 0.5485, 0.4133], ["Cl", "4e", 0.2678, 0.529, 0.9435]], "relaxed_in": "r²SCAN+rVV10", "starting_structure": "a calculated one from the Materials Project"}, "values": {"filled_shells": {"Bi 6s": {"electrons_per_atom": 2.0, "centre_eV": -9.3, "lower_mark_eV": -13.6, "upper_mark_eV": -1.7}, "Bi 6p": {"electrons_per_atom": 1.8, "centre_eV": null, "lower_mark_eV": null, "upper_mark_eV": -2.5}, "Hg 5d": {"electrons_per_atom": 9.9, "centre_eV": -5.6, "lower_mark_eV": -6.6, "upper_mark_eV": -4.6}, "Se 4p": {"electrons_per_atom": 4.7, "centre_eV": -2.07, "lower_mark_eV": null, "upper_mark_eV": -0.4}, "Cl 3p": {"electrons_per_atom": 5.6, "centre_eV": -2.02, "lower_mark_eV": -3.9, "upper_mark_eV": -0.8}}, "shares_within_0.3_eV_of_the_valence_band_top_percent": {"Se 4p": 50, "Cl 3p": 19, "Hg 5d": 2, "Bi 6s": 1, "the rest": 27}, "shares_within_0.3_eV_of_the_conduction_band_bottom_percent": {"Se 4p": 25, "Bi 6p": 16, "Cl 3p": 6, "Hg 5d": 4, "the rest": 50}, "shares_of_the_highest_filled_state_percent": {"Se 4p": 52, "Cl 3p": 14, "Hg 5d": 3, "the rest": 30}, "shares_of_the_lowest_empty_state_percent": {"Se 4p": 25, "Bi 6p": 12, "Cl 3p": 5, "Hg 5d": 5, "the rest": 54}}, "ground_state": {"method": "r²SCAN+rVV10", "program": "our DFT code", "energy_above_hull_meV_per_atom": 0, "magnetic_order": "none"}, "notes_on_the_results": {"notes": ["Part of Bi 6p lies far down, among the s bands, which pull its lower mark down to −14.5 eV, and can pull its centre too, which comes out at −5.22 eV, so neither is given as a value.", "Part of Se 4p lies far down, among the s bands, which pull its lower mark down to −5.8 eV, so that isn't given as a value.", "The rest of the states lies in shells that aren't named, such as most elements' outer s, or in no orbital, as between the atoms. At the conduction-band bottom it is so large that the named shells are a poor description. Most metals' empty p shells aren't projected on, so their neighbours' counts and shares take in part of that weight.", "The remaining notes are on the crystal's structure and ground state.", "The ground state's band edges weren't searched for again with spin–orbit coupling, so its gap with that may be too wide."]}, "run_times": {"this_property": ["Our DFT code, r²SCAN+rVV10 single point with density of states (48 atoms, 3×3×3 k-mesh, 144-point k-mesh for the density of states): 9.1 min on 16 vCPUs (Intel Xeon)."]}}